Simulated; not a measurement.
{"formula": "Ni14RhAu", "space_group": "Amm2", "property": "relaxed structure and formation energy", "method": {"name": "r²SCAN", "program": "dft", "known_error": "On magnetic metals in our tests, it missed measured formation enthalpies by 0.08 eV per atom and volumes by 2% on average. Its competing phases and elements may have used any of our builds. Put on one zero, their energies agreed within 0.13 meV per atom in nine of ten, but about one magnetic run in fifty ended in another state."}, "notes": ["A learned potential took the relaxation's first steps, and DFT finished it. No distortion of lower symmetry was looked for, except any that an order of spins or orbitals brings, so the crystal may be unstable against one.", "The values with spin–orbit coupling rest on a further run, with no atom moved and the spins started along c. All the others leave it out.", "The hull is built from a list of measured and predicted phases of these elements, in the same method. Most of those were relaxed by a learned potential and then loosely by DFT, which in a few left the potential's cell as it was.", "In our tests the cohesive energies of 22 transition metals missed by 0.4 eV per atom on average, and a compound carries its elements' errors in proportion.", "The states at the Fermi level are averaged over about 0.1 eV.", "A label such as Ni1 counts that element's sites, in the structure's order.", "The formation energy is relative to ferromagnetic fcc Ni, fcc Rh and fcc Au.", "Our list of phases has no other structure of this formula, so none was compared.", "r²SCAN can give a metal moments that are too large, or that the real one lacks, and can choose the wrong order."], "values": {"formation_energy_eV_per_atom": 0.074, "energy_above_hull_meV_per_atom": 75, "cohesive_energy_eV_per_atom": 4.55, "band_gap_eV": 0.0, "states_at_fermi_level_per_eV_per_atom": 0.95, "unenhanced_sommerfeld_coefficient_mJ_per_K2_per_mol_of_atoms": 2.23, "density_g_per_cm3": 10.26, "volume_Å3_per_atom": 11.34, "magnetic_order": "ferromagnetic", "kind_of_order_is_decided_in_this_method": true, "net_moment_μB_per_formula_unit": 11.15, "formation_energy_with_spin_orbit_eV_per_atom": 0.068, "band_gap_with_spin_orbit_eV": 0.0, "states_at_fermi_level_with_spin_orbit_per_eV_per_atom": 0.98, "dimensions_of_bonding": 3, "is_polar": true, "nearest_neighbours_Å": {"Ni–Ni": 2.43, "Ni–Au": 2.51, "Ni–Rh": 2.51}, "neighbours": {"Ni1, Ni2 and Ni5": "12 Ni at 2.43 to 2.57 Å [anticuboctahedron]", "Ni3": "11 Ni at 2.44 to 2.57 Å and 1 Au at 2.60 Å [cuboctahedron]", "Ni4": "11 Ni at 2.48 to 2.55 Å and 1 Rh at 2.56 Å [cuboctahedron]", "Ni6": "2 Rh at 2.51 and 2.52 Å, 2 Au at 2.51 and 2.52 Å and 8 Ni at 2.54 to 2.58 Å [anticuboctahedron]", "Ni7": "10 Ni at 2.43 to 2.58 Å, 1 Rh at 2.58 Å and 1 Au at 2.60 Å [cuboctahedron]", "Rh": "10 Ni at 2.51 to 2.58 Å and 2 Au at 2.55 Å [anticuboctahedron]", "Au": "10 Ni (2 at 2.51, 2 at 2.52 and 6 at 2.60 Å) and 2 Rh at 2.55 Å [anticuboctahedron]"}, "lowest_mixture_of_other_formulas": [{"formula": "Ni", "share_of_atoms": 0.625}, {"formula": "Ni4Rh", "space_group": "I4/m", "share_of_atoms": 0.312, "formation_energy_eV_per_atom": -0.002, "structure_is_from": "Alexandria"}, {"formula": "Au", "share_of_atoms": 0.062}], "energy_above_that_mixture_meV_per_atom": 75}, "structure": {"cell": {"a": 8.201, "b": 5.105, "c": 8.67}, "sites": [["Ni", "2a", 0, 0, 0], ["Ni", "2a", 0, 0, 0.5007], ["Ni", "4c", 0.2411, 0, 0.1652], ["Ni", "4c", 0.2459, 0, 0.6674], ["Ni", "4d", 0, 0.2486, 0.7495], ["Ni", "4e", 0.5, 0.2491, 0.5869], ["Ni", "8f", 0.2395, 0.2469, 0.9203], ["Rh", "2b", 0.5, 0, 0.8383], ["Au", "2b", 0.5, 0, 0.3373]], "relaxed_in": "r²SCAN", "before_relaxation": {"source": "a calculated one from the Alexandria database", "space_group": "Amm2", "cell": {"a": 8.264, "b": 5.161, "c": 8.775}, "sites": [["Ni", "2a", 0, 0, 0], ["Ni", "2a", 0, 0, 0.5002], ["Ni", "4c", 0.2411, 0, 0.165], ["Ni", "4c", 0.2461, 0, 0.6672], ["Ni", "4d", 0, 0.249, 0.749], ["Ni", "4e", 0.5, 0.249, 0.5873], ["Ni", "8f", 0.2392, 0.246, 0.9203], ["Rh", "2b", 0.5, 0, 0.8383], ["Au", "2b", 0.5, 0, 0.3377]]}}, "run_times": {"relaxation_and_ground_state": ["The learned potential PET-OMat, first guess at the structure, which DFT may not use (16 atoms): 10 s on 4 vCPUs (AMD EPYC).", "r²SCAN single point, 2 runs (16 atoms): 54 s (48 k-points, spin-polarised) and 71 s (256 k-points, light settings) on 4 vCPUs (Intel Xeon).", "r²SCAN single point, 14 runs (16 atoms): from 26 s (256 k-points, spin-polarised, light settings) to 3.1 min (1,200 k-points, spin-polarised) on 16 vCPUs, summing to 14 min.", "r²SCAN relaxation, 3 runs (16 atoms): from 60 s (240 k-points, 6 steps) to 5.1 min (1,200 k-points, spin-polarised, 5 steps) on 16 vCPUs (Intel Xeon), summing to 7.2 min.", "r²SCAN single point with band energies (16 atoms, 1,200 k-points, bands at 219 k-points, spin-polarised): 4.6 min on 16 vCPUs (Intel Xeon).", "r²SCAN single point with density of states (16 atoms, 108 k-points, 864-point k-mesh for the density of states, spin-polarised): 95 s on 16 vCPUs (Intel Xeon).", "r²SCAN+SOC single point with density of states (16 atoms, 108 k-points, 864-point k-mesh for the density of states): 4.0 min on 16 vCPUs (Intel Xeon).", "Together these used 8.5 vCPU-hours."]}}